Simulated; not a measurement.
{"title": "Selective deposition: binding and first reactions of RuCpEt(CO)₂ [dicarbonyl(cyclopentadienyl)(ethyl)ruthenium] on bare Ru(0001)", "notation": "A star marks what is bound to the surface. Cp is cyclopentadienyl, Et is ethyl and CO is carbonyl.", "series": [{"series": "Selective deposition: RuCpEt(CO)₂ [dicarbonyl(cyclopentadienyl)(ethyl)ruthenium] on each surface", "what_changes": "the surface"}, {"series": "Selective deposition: each precursor on bare Ru(0001)", "what_changes": "the precursor"}], "method": {"slab": "The slab was cut from the bulk crystal, with 4 atomic layers. The lowest 2 are held at the bulk's places. For this record DFT relaxed all but the 32 held atoms of the slab's 64 (Ru₆₄), in a periodic cell of 10.79 by 10.79 Å at 120° (1.01 nm²) that is 27.5 Å high.", "dft": "Plane-wave PAW DFT, with a cutoff of 540 eV (around which the plane waves fade out), a 3×3 mesh of k-points shifted from Γ by 0.5 and 0.5 of a step, Gaussian smearing of 0.2 eV and a dipole correction. Each gas is one molecule in a box, at the same cutoff. Structures were converged on r²SCAN+rVV10's own forces, to 0.03 eV/Å unless a doubt says otherwise, by our optimiser, in which a learned potential only chooses the next point. Each energy is then a single point with a search for lower electronic states, magnetic ones included. The values in optB88-vdW, rev-vdW-DF2 and RPBE are such single points on r²SCAN+rVV10's structures, and not those methods' own minima or saddles. RPBE has no dispersion term, so can put a state that dispersion binds, as it does a large adsorbed molecule, far too high.", "search_for_poses": "Poses of the whole molecule were proposed by the learned potential PET-MAD-S 1.6.0 and another learned potential, from 240 starts and by brief heating. DFT relaxed 7 of the lowest. The bound state is the lowest that stayed whole, of those and of the reactions' own starts, and a lower one may exist.", "search_for_reactions": "The sorts of reaction were chosen by rule, from the molecule's groups and the face's sites. Each was searched with the potential PET-MAD (PET-MAD-S 1.6, learned from r²SCAN without spin), with D3(BJ) added, from many docked starts at a few sites of each kind and from the lowest poses, by climbing from half-made bonds and by driving them. DFT followed the likeliest paths of the likeliest sorts, going by their tops and by how firmly their products are held. A product is its own path's, and a lower one may lie at another site. A saddle has a negative curvature in DFT, and was followed down on both sides. No barrier was searched for between the gas, the bound state and a path's own start. A lower path, or another reaction altogether, may exist.", "warnings": "The optimiser's points go through the program's interface for dynamics, which can warn of a trajectory's energy whenever the search jumps to an unrelated structure. A real change of electronic state at a given structure shows against its single point, and is then listed as a doubt.", "states": "All of these are r²SCAN+rVV10's, unless a key names another method. An atom's number is its place in the cell, and a bonded neighbour is any atom within about 1.3 times the sum of the covalent radii, which at a saddle can be a mere contact. Energies count from the surface before the step, with any arriving gas far away. An imaginary wavenumber is from DFT's curvature along a direction that the optimiser's model gave, so its size is a lower limit. Where a molecule has no bound empty level, its LUMO is a state of its box. A d band's centre is taken from 10 eV below the Fermi level to 5 eV above. The dipole is the whole cell's, and is positive where its positive end is on top. Lists of vibrations hold the other atoms still, and so can give a smaller imaginary one. Positions are those of the molecule and the atoms that hold it, with the vacuum along +z."}, "known_errors": ["This method's transition states missed our check against measurements: r²SCAN+rVV10 put 18 of 19, mostly of small molecules on silicon and metals, lower against the gas than experiments do, and was off by 0.38 eV on average (76% of their mean size, or 3.7 decades in a rate at 250 °C), and rev-vdW-DF2 by 0.30 eV (59%). A second check judged r²SCAN+rVV10's mean errors by pass marks that we fixed beforehand. Its measurements are mostly of small molecules, and its desorptions mostly of weakly bound ones, near 200 K. The 55 free-energy barriers to desorption from metals were 22% off, mostly too high, which passes, but is no better than guessing one value for all (rev-vdW-DF2 was 30% off, mostly too low, and misses). Without Au and Ag r²SCAN+rVV10's error is 32%, which would miss. The 31 on bare oxides and graphite were 18% off, which passes (rev-vdW-DF2 was 29% off, and misses). The 20 prefactors of desorption were 1.5 decades off, mostly too high, which only just passes, but is no better than guessing one value for all. The 16 free-energy barriers to a first reaction on metals were 26% off, mostly too low, which misses (rev-vdW-DF2 was 26% off, mostly too low, and misses). The 14 free-energy barriers to a layer's decomposition on metals were 51% off, mostly too high, which misses, and is no better than guessing one value for all (rev-vdW-DF2 was 50% off, and misses). The worst was four times too high, in a perfect layer that left its fragments no free site, and 3 more layers gave no value. The 10 chances that a precursor reacts at a collision were 4.2 decades off, too high in 8, which misses, and is no better than guessing one value for all (rev-vdW-DF2 was 4.0 decades off, too high in 8, and misses). About half of those references are our estimates from the dose that saturates a face, whereas the calculation is for its best site. The 12 chances that H₂ or CH₄ reacts at a collision with a metal were 1.6 decades off, too high in 12, which passes (rev-vdW-DF2 was 1.0 decades off, too high in 10, and passes). The 43 full layers' densities were 27% off, which misses. On metals the outcome was right for 42 of 43 molecules that react on heating, and 18 of 27 that leave whole, which misses. Another 5 of its slowest cases hadn't ended. No rate was checked for a precursor of Mo, Ru or Hf, on a native oxide, or for any precursor on a layer.", "In r²SCAN+rVV10, 39 bound states moved by 0.02 eV on average (1% of the binding), and by 0.2 eV at most. The tops of 34 fastest reactions moved by 0.11 eV (11% of the barrier): four were lower by 0.1 to 0.5 eV, and three were higher, the worst by 0.8 and 1.2 eV. Once a slower reaction's top fell by 0.5 eV, which made it the fastest. Both searches share their potentials and their rules for sites, so they can miss the same path.", "Outside the rates, energies are electronic ones, extrapolated to no smearing, with no zero-point, thermal or entropy terms and no spin–orbit coupling. They hold for this slab and coverage, and the slab's size wasn't varied for this case.", "The face is one ideal slab, without steps, defects or impurities other than any that its description names, and it carries one such molecule in each cell.", "These are calculated steps on ideal slabs, and no forecast of whether or where a film grows, even where the methods agree. A rule that we built on such steps called 22 of 50 published cases of selective deposition rightly (44%), where always saying “no selectivity” gets 25."], "binding": {"value": {"quantity": "adsorption energy, which is negative where it binds. With its sign turned it's the barrier to desorption, if none lies in the way of adsorption", "eV": {"r²SCAN+rVV10": -3.23, "optB88-vdW": -2.55, "rev-vdW-DF2": -2.72, "RPBE": -0.23}, "agreement": "The slab's 3 methods with dispersion agree on the sign, and span 0.68 eV, or 21% of r²SCAN+rVV10's value. RPBE, without dispersion, has the same sign as r²SCAN+rVV10."}, "relaxed_poses_above_the_lowest_in_r²SCAN+rVV10_eV": "0.00 (it reacted), 0.36, 0.36, 0.39, 0.40, 0.42, 0.51. These are the relaxations' own energies, before any search for a lower magnetic state.", "held_by": "5 bonds between its C and the face's Ru, 2 bonds between its O and the face's Ru and 3 bonds between its Ru and the face's Ru", "shortest_distances_Å": {"its C to the face's Ru": 2.04, "its O to the face's Ru": 2.13, "its Ru to the face's Ru": 2.79}, "its_most_stretched_bond": "C–O, by 9%", "states": {"the surface alone": {"bonded_neighbours_Å": {"Ru53": "9 Ru at 2.57 to 2.70", "Ru58": "9 Ru at 2.57 to 2.70"}, "bader_charges_e": {"Ru53": -0.06, "Ru58": -0.06}, "work_function_eV": 5.15, "d_band_centres_from_the_fermi_level_eV": {"Ru53": -1.65, "Ru58": -1.65}, "dipole_e_Å": 0.02}, "the free molecule": {"bonded_neighbours_Å": {"Ru65": "8 C at 1.85 to 2.30", "C83": "O84 1.15, Ru65 1.85", "C85": "O86 1.15, Ru65 1.85"}, "bader_charges_e": {"Ru65": 0.85, "C83": 0.98, "C85": 0.98}, "homo_lumo_gap_eV": {"r²SCAN+rVV10": 4.11}}, "the bound molecule": {"bonded_neighbours_Å": {"Ru53": "C85 2.04, 10 Ru at 2.63 to 2.79", "Ru58": "C83 2.14, 10 Ru at 2.62 to 2.81", "Ru65": "8 C at 1.98 to 2.36, Ru53 2.79, Ru58 2.81, Ru54 2.93", "C83": "O84 1.25, Ru65 2.00, Ru58 2.14, Ru54 2.21, Ru59 2.21", "C85": "O86 1.24, Ru65 1.98, Ru53 2.04, Ru49 2.26"}, "bader_charges_e": {"Ru53": 0.07, "Ru58": 0.07, "Ru65": 0.73, "C83": 0.39, "C85": 0.47, "sum over the atoms from the gas": -0.93}, "work_function_eV": 3.98, "dipole_e_Å": 0.66}}, "vibrations": {"method": "r²SCAN+rVV10, harmonic, with imaginary wavenumbers written as negative", "moving_atoms": "C9H10O2Ru", "zero_point_energy_less_the_reactants_eV": -0.05, "wavenumbers_per_cm": [3252, 3238, 3221, 3199, 3115, 3094, 3058, 3031, 3014, 2995, 1496, 1484, 1470, 1455, 1445, 1437, 1397, 1379, 1371, 1366, 1269, 1265, 1201, 1130, 1076, 1063, 1039, 1021, 1006, 988, 966, 939, 918, 870, 844, 837, 826, 821, 710, 621, 594, 585, 501, 451, 433, 417, 381, 358, 345, 330, 322, 305, 290, 279, 257, 226, 169, 158, 154, 141, 116, 99, 76, 65, 45, 36]}, "positions_Å": "Ru49 1.29 0.76 12.31; Ru53 4.04 0.72 12.39; Ru54 2.69 3.12 12.45; Ru58 5.43 3.13 12.38; Ru59 4.04 5.52 12.30; Ru65 4.25 2.19 14.75; C66 5.44 2.72 16.58; C67 6.42 2.39 15.62; C68 6.24 1.03 15.26; C69 5.17 0.49 16.02; C70 4.67 1.53 16.84; H71 5.32 3.68 17.06; H72 7.15 3.06 15.20; H73 6.89 0.45 14.60; H74 4.79 -0.52 15.96; H75 3.86 1.44 17.56; C76 2.65 4.05 16.84; C77 2.45 2.98 15.79; H78 1.67 4.41 17.16; H79 3.20 4.92 16.46; H80 3.16 3.69 17.74; H81 1.79 3.35 15.01; H82 1.99 2.09 16.21; C83 4.15 3.98 13.87; O84 4.18 5.12 14.38; C85 2.80 1.08 13.97; O86 1.77 0.55 14.42"}, "reactions": [{"sort": "scission of one of its C–H bonds", "equation": "RuCpEt(CO)₂ → C₉H₉O₂Ru* + H*, by C–H scission", "reacting_bonds": {"where_the_path's_search_began": "at a C bonded to two C, one H and one Ru, with the molecule's H brought to a Ru atom bonded to nine Ru, and its C to a Ru atom bonded to nine Ru", "bonds_to_break": ["C67–H72"], "pairs_that_the_search_drew_together": ["H72–Ru59", "C67–Ru54"]}, "outcome": "One saddle was found on the path.", "doubts": ["Some of these results are doubtful; see the notes after them."], "values": [{"quantity": "barrier, from the bound molecule to the highest saddle", "eV": {"r²SCAN+rVV10": 0.19, "optB88-vdW": 0.32, "rev-vdW-DF2": 0.19, "RPBE": 0.37}, "agreement": "The slab's 3 methods with dispersion span 0.13 eV, or 68% of r²SCAN+rVV10's value."}, {"quantity": "energy of the highest saddle, from the reactants apart", "eV": {"r²SCAN+rVV10": -3.04, "optB88-vdW": -2.23, "rev-vdW-DF2": -2.52, "RPBE": 0.13}, "agreement": "The slab's 3 methods with dispersion agree on the sign, and span 0.81 eV, or 27% of r²SCAN+rVV10's value. RPBE, without dispersion, has the opposite sign to r²SCAN+rVV10."}, {"quantity": "reaction energy with all the products on the surface, from the reactants apart", "eV": {"r²SCAN+rVV10": -3.64, "optB88-vdW": -2.77, "rev-vdW-DF2": -3.07, "RPBE": -0.4}, "agreement": "The slab's 3 methods with dispersion agree on the sign, and span 0.87 eV, or 24% of r²SCAN+rVV10's value. RPBE, without dispersion, has the same sign as r²SCAN+rVV10."}], "states": [{"state": "the path's start", "is": "a minimum", "energy_eV": -3.23, "lengths_Å": {"C67–H72": 1.09, "H72–Ru59": 3.7, "C67–Ru54": 2.97}, "bonded_neighbours_Å": {"Ru54": "9 Ru at 2.58 to 2.72", "Ru59": "9 Ru at 2.55 to 2.72", "C67": "H72 1.09, C66 1.42, C68 1.42, Ru65 2.36", "H72": "C67 1.09"}, "bader_charges_e": {"Ru54": -0.04, "Ru59": -0.08, "C67": -0.12, "H72": 0.06, "sum over the atoms from the gas": -0.93}, "work_function_eV": 3.98, "dipole_e_Å": 0.66, "other_bonds_since_the_reactants": "Ru50–Ru65, Ru50–C85, Ru51–Ru65, Ru51–C83, Ru51–C85, Ru55–Ru65, Ru55–C83, Ru56–C83 and 3 more formed"}, {"state": "the saddle", "is": "a saddle", "energy_eV": -3.04, "lengths_Å": {"C67–H72": 1.43, "H72–Ru59": 3.28, "C67–Ru54": 2.1}, "imaginary_wavenumber_per_cm": 743, "bonded_neighbours_Å": {"Ru54": "H72 1.68, C67 2.10, 9 Ru at 2.69 to 2.74", "Ru59": "9 Ru at 2.54 to 2.74", "C67": "C66 1.45, C68 1.45, Ru54 2.10, Ru65 2.35", "H72": "Ru54 1.68"}, "bader_charges_e": {"Ru54": 0.08, "Ru59": -0.06, "C67": -0.23, "H72": 0.0, "sum over the atoms from the gas": -1.12}, "work_function_eV": 4.11, "dipole_e_Å": 0.58, "other_bonds_since_the_reactants": "Ru50–Ru65, Ru50–C85, Ru51–Ru65, Ru51–C83, Ru51–C85, Ru55–Ru65, Ru55–C83, Ru56–C83 and 3 more formed"}, {"state": "the path's end", "is": "a minimum", "energy_eV": -3.64, "lengths_Å": {"C67–H72": 2.48, "H72–Ru59": 3.33, "C67–Ru54": 2.05}, "bonded_neighbours_Å": {"Ru54": "H72 1.86, C67 2.05, 9 Ru at 2.66 to 2.73", "Ru59": "9 Ru at 2.54 to 2.73", "C67": "C66 1.45, C68 1.45, Ru54 2.05, Ru65 2.31", "H72": "Ru54 1.86, Ru53 1.88, Ru58 1.88"}, "bader_charges_e": {"Ru54": 0.2, "Ru59": -0.04, "C67": -0.24, "H72": -0.26, "sum over the atoms from the gas": -1.42}, "work_function_eV": 4.21, "dipole_e_Å": 0.53, "other_bonds_since_the_reactants": "Ru50–Ru65, Ru50–C85, Ru51–Ru65, Ru51–C83, Ru51–C85, Ru53–H72, Ru54–H72, Ru55–Ru65 and 6 more formed"}], "vibrations_at_its_top": {"method": "r²SCAN+rVV10, harmonic, with imaginary wavenumbers written as negative", "moving_atoms": "C9H10O2Ru2", "zero_point_energy_less_the_reactants_eV": -0.22, "wavenumbers_per_cm": [3252, 3228, 3182, 3161, 3111, 3088, 3059, 3038, 2994, 1761, 1493, 1488, 1471, 1467, 1433, 1421, 1412, 1387, 1358, 1301, 1263, 1199, 1188, 1122, 1073, 1054, 1039, 1008, 990, 962, 905, 884, 849, 840, 825, 813, 712, 613, 587, 585, 479, 466, 444, 432, 412, 383, 371, 350, 345, 329, 323, 306, 288, 280, 251, 213, 203, 172, 161, 153, 142, 135, 123, 117, 97, 76, 68, 53, -748]}, "positions_Å": {"the saddle": "Ru50 -0.01 3.08 12.36; Ru51 -1.36 5.47 12.50; Ru54 2.69 3.12 12.44; Ru55 1.36 5.47 12.34; Ru56 0.00 7.85 12.32; Ru59 4.07 5.48 12.28; Ru62 -2.76 3.09 12.31; Ru65 0.21 4.59 14.67; C66 2.47 4.64 15.19; C67 2.24 3.42 14.46; C68 1.32 2.66 15.29; C69 0.96 3.42 16.43; C70 1.69 4.66 16.36; H71 3.14 5.43 14.88; H72 3.37 2.72 13.93; H73 0.94 1.67 15.05; H74 0.30 3.11 17.21; H75 1.67 5.45 17.10; C76 -0.90 6.21 17.18; C77 -1.34 5.29 16.06; H78 -1.79 6.61 17.68; H79 -0.32 7.06 16.83; H80 -0.32 5.69 17.95; H81 -2.09 5.79 15.44; H82 -1.79 4.37 16.44; C83 -0.02 6.41 13.97; O84 0.02 7.56 14.45; C85 -1.40 3.71 13.91; O86 -2.38 3.12 14.42", "the path's end": "Ru50 -0.01 3.10 12.37; Ru51 -1.37 5.49 12.50; Ru53 4.03 0.78 12.30; Ru54 2.67 3.14 12.44; Ru55 1.35 5.46 12.32; Ru56 -0.01 7.86 12.32; Ru58 5.39 3.12 12.30; Ru59 4.07 5.48 12.28; Ru62 -2.76 3.09 12.30; Ru65 0.13 4.63 14.68; C66 2.38 4.77 15.11; C67 2.14 3.54 14.38; C68 1.30 2.76 15.26; C69 0.98 3.51 16.42; C70 1.65 4.77 16.32; H71 3.01 5.59 14.77; H72 4.05 2.33 13.37; H73 0.92 1.77 15.04; H74 0.36 3.18 17.24; H75 1.65 5.56 17.06; C76 -1.02 6.19 17.21; C77 -1.43 5.25 16.10; H78 -1.91 6.54 17.75; H79 -0.50 7.07 16.84; H80 -0.38 5.69 17.95; H81 -2.22 5.71 15.49; H82 -1.83 4.31 16.48; C83 -0.16 6.46 14.02; O84 -0.09 7.61 14.47; C85 -1.44 3.69 13.93; O86 -2.42 3.10 14.41"}, "notes_on_the_results": {"doubts": ["Another proposed path, which might be lower, came to nothing in DFT. It reacted in another way first."]}}, {"sort": "scission of its Ru–CO bond", "equation": "RuCpEt(CO)₂ → Ru(C₅H₅)Et(CO)* + CO*", "reacting_bonds": {"where_the_path's_search_began": "with only the ligand brought to a Ru atom bonded to nine Ru", "bonds_to_break": ["Ru65–C85"], "pairs_that_the_search_drew_together": ["C85–Ru61"]}, "outcome": "One saddle was found on the path. The product has a lower form, which a learned potential found and DFT relaxed, and the way to it wasn't calculated. The reaction energy is that form's.", "values": [{"quantity": "barrier, from the bound molecule to the highest saddle", "eV": {"r²SCAN+rVV10": 0.06, "optB88-vdW": -0.01, "rev-vdW-DF2": 0.06, "RPBE": 0.02}, "agreement": "The slab's 3 methods with dispersion lie on both sides of zero, and span 0.07 eV, about a value near zero."}, {"quantity": "energy of the highest saddle, from the reactants apart", "eV": {"r²SCAN+rVV10": -3.17, "optB88-vdW": -2.56, "rev-vdW-DF2": -2.65, "RPBE": -0.22}, "agreement": "The slab's 3 methods with dispersion agree on the sign, and span 0.61 eV, or 19% of r²SCAN+rVV10's value. RPBE, without dispersion, has the same sign as r²SCAN+rVV10."}, {"quantity": "reaction energy with all the products on the surface, from the reactants apart", "eV": {"r²SCAN+rVV10": -3.89, "optB88-vdW": -3.24, "rev-vdW-DF2": -3.34, "RPBE": -0.9}, "agreement": "The slab's 3 methods with dispersion agree on the sign, and span 0.65 eV, or 17% of r²SCAN+rVV10's value. RPBE, without dispersion, has the same sign as r²SCAN+rVV10."}], "notes": ["In the potential, 3 of the 33 paths that were found reached the product with no saddle."], "states": [{"state": "the saddle", "is": "a saddle", "energy_eV": -3.17, "lengths_Å": {"Ru65–C85": 2.29, "C85–Ru61": 1.89}, "imaginary_wavenumber_per_cm": 35, "bonded_neighbours_Å": {"Ru61": "C85 1.89, 10 Ru at 2.65 to 2.76", "Ru65": "8 C at 2.01 to 2.29, Ru61 2.74, Ru60 2.85, Ru64 2.86", "C85": "O86 1.19, Ru61 1.89, Ru65 2.29"}, "bader_charges_e": {"Ru61": 0.08, "Ru65": 0.67, "C85": 0.73, "sum over the atoms from the gas": -0.71}, "work_function_eV": 3.98, "dipole_e_Å": 0.66, "other_bonds_since_the_reactants": "Ru59–C83, Ru59–O84, Ru60–Ru65, Ru64–Ru65 and Ru64–C83 formed"}, {"state": "the settled product", "bonded_neighbours_Å": {"Ru61": "10 Ru at 2.58 to 2.71", "Ru65": "C83 1.94, C77 2.18, C68 2.26, C69 2.27, C67 2.28, C66 2.28, C70 2.30, Ru61 2.60, Ru64 2.73, Ru60 2.77", "C85": "O86 1.16, Ru50 1.86"}, "bader_charges_e": {"Ru61": -0.02, "Ru65": 0.58, "C85": 0.89}, "work_function_eV": 4.12, "dipole_e_Å": 0.58}]}], "other_sorts_that_were_searched": [{"sort": "scission of its Ru–Et bond", "equation": "RuCpEt(CO)₂ → Ru(C₅H₅)(CO)₂* + Et*", "outcome": "The potential ranked it behind those above, so DFT didn't follow it."}], "rates": {"about": "Rates are by transition-state theory, from each named method's energies on r²SCAN+rVV10's structures, with a value for each temperature. The spread is the range of the methods' logarithms. rev-vdW-DF2 and optB88-vdW are close kin, so their agreement shows little. Gases are ideal, with their translation, rigid rotation, symmetry number and spin. Calculated vibrations are r²SCAN+rVV10's harmonic ones, of the whole molecule and of the surface's light atoms that it engages. A small imaginary one counts as real, and any under 50 cm⁻¹ is raised to that. Estimated vibrations come from a rule of ours, which turns a gas's rigid motions into soft vibrations and is fitted to calculated ones, so their prefactors are only typical ones. On 919 calculated states, most of them outside that fit, it misses the free energy's thermal part by 12% on average (about 13-fold in a rate at 280 °C), and by far more with bulky ligands, so it's shifted to match a like calculated state where there is one. Every site is taken to cover 0.2 nm², to match the calculated one, to ignore its neighbours and to trap each molecule that strikes it while it's empty. Desorption follows from that by detailed balance. “At once” marks a constant over kT/h, about 10¹³ s⁻¹, where this theory fails and no spread is given. A reaction's rate is how fast an unreacted site is converted for good, if that were its only reaction. A product can fall back until its by-product leaves, or until a further step uses it up, which is assumed to take a second. Only the time that a site spends unreacted is counted, so a rate can exceed that step's. An H atom that splits off an arriving molecule on a metal is assumed not to return. The rate includes the wait for a molecule, so it can't exceed the collisions, and methods that all reach that limit may still differ on the barrier. Tunnelling, other conformers and a weakly bound molecule's free gliding are left out, so the spread isn't the whole error. These are single steps on an ideal face, and not rates of growth.", "celsius": [150, 250, 350, 450], "gas_pressure_Pa": 10, "log10_collisions_with_a_site_per_second": [4.2, 4.2, 4.1, 4.1], "the_whole_molecule": {"vibrations": "calculated", "entropy_of_adsorption_J_per_mol_K_at_250_C_and_1_bar": -228, "desorption": {"log10_prefactor_per_second_at_250_C": 19.8, "arrhenius_activation_energy_eV_at_250_C": {"r²SCAN+rVV10": 3.21, "rev-vdW-DF2": 2.69, "optB88-vdW": 2.52}, "log10_rate_constant_per_second": {"r²SCAN+rVV10": [-18.4, -11.1, -6.1, -2.6], "rev-vdW-DF2": [-12.3, -6.1, -2.0, 1.0], "optB88-vdW": [-10.3, -4.5, -0.6, 2.2], "spread": [8.1, 6.6, 5.5, 4.8]}}, "log10_share_of_sites_taken_if_it_did_not_react": {"r²SCAN+rVV10": [0.0, 0.0, 0.0, 0.0], "rev-vdW-DF2": [0.0, 0.0, 0.0, 0.0], "optB88-vdW": [0.0, 0.0, 0.0, 0.0], "spread": [0.0, 0.0, 0.0, 0.0]}}, "reactions": [{"equation": "RuCpEt(CO)₂ → C₉H₉O₂Ru* + H*, by C–H scission", "vibrations": "calculated and estimated", "over_its_transition_state_from_the_bound_molecule": {"log10_prefactor_per_second_at_250_C": 12.9, "arrhenius_activation_energy_eV_at_250_C": {"r²SCAN+rVV10": 0.06, "rev-vdW-DF2": 0.06, "optB88-vdW": 0.19}, "log10_rate_constant_per_second": {"r²SCAN+rVV10": [12.2, 12.4, 12.5, 12.5], "rev-vdW-DF2": [12.2, 12.3, 12.4, 12.5], "optB88-vdW": [10.7, 11.1, 11.4, 11.6], "spread": [1.5, 1.3, 1.1, 0.9]}}, "log10_reverse_rate_constant_per_second": {"r²SCAN+rVV10": [5.4, 6.6, 7.4, 8.1], "rev-vdW-DF2": [6.0, 7.1, 7.9, 8.4], "optB88-vdW": [6.0, 7.1, 7.9, 8.4], "spread": [0.6, 0.5, 0.5, 0.3]}, "log10_chance_that_a_colliding_molecule_reacts_before_it_leaves": {"r²SCAN+rVV10": [0.0, 0.0, 0.0, 0.0], "rev-vdW-DF2": [0.0, 0.0, 0.0, 0.0], "optB88-vdW": [0.0, 0.0, 0.0, 0.0], "spread": [0.0, 0.0, 0.0, 0.0]}, "log10_rate_per_site_per_second_if_it_were_the_only_reaction": {"r²SCAN+rVV10": [4.2, 4.2, 4.1, 4.1], "rev-vdW-DF2": [4.2, 4.2, 4.1, 4.1], "optB88-vdW": [4.2, 4.2, 4.1, 4.1], "spread": [0.0, 0.0, 0.0, 0.0]}}, {"equation": "RuCpEt(CO)₂ → Ru(C₅H₅)Et(CO)* + CO*", "vibrations": "calculated", "over_its_transition_state_from_the_bound_molecule": {"log10_prefactor_per_second_at_250_C": 13.0, "log10_rate_constant_per_second": {"r²SCAN+rVV10": [12.3, 12.5, 12.6, 12.6], "rev-vdW-DF2": [12.3, 12.5, 12.5, 12.6], "optB88-vdW": ["at once", "at once", "at once", 13.1], "spread": [null, null, null, 0.5]}}, "log10_rate_per_site_per_second_if_it_were_the_only_reaction": {"r²SCAN+rVV10": [4.2, 4.2, 4.1, 4.1], "rev-vdW-DF2": [4.2, 4.2, 4.1, 4.1], "optB88-vdW": [4.2, 4.2, 4.1, 4.1], "spread": [0.0, 0.0, 0.0, 0.0]}}]}, "run_times": ["placing of the adsorbate's starts, by geometry alone: 4 s on 4 vCPUs (AMD EPYC).", "relaxations with a learned potential, and not DFT, 2 runs (86 atoms): 2 to 15 s each on one shared H100.", "anneals by molecular dynamics, and relaxations with a learned potential, and not DFT, 3 runs (86 atoms): 34 to 66 s each on one shared H100.", "search for poses with the learned potential PET-MAD-S 1.6.0 and D3 (86 atoms): 753 s on 16 vCPUs (Intel Xeon).", "r²SCAN+rVV10 relaxation, with the learned potential PET-MAD choosing the steps, 10 runs (64 to 86 atoms): 103 to 575 s each on 16 vCPUs (AMD EPYC, Intel Xeon).", "r²SCAN+rVV10 single point, with a search for lower electronic states, 10 runs (64 to 86 atoms): 747 to 4,362 s each on 16 vCPUs (AMD EPYC, Intel Xeon).", "r²SCAN+rVV10 relaxation of a molecule in the DFT code, with the learned potential PET-MAD choosing the steps (22 atoms): 73 s on 8 vCPUs (AMD EPYC).", "r²SCAN+rVV10 single point of a molecule in the DFT code, with a search for lower electronic states (22 atoms): 77 s on 8 vCPUs (AMD EPYC).", "search for the step's paths with the learned potential PET-MAD and D3(BJ), 3 runs (86 atoms): 3,045 to 4,030 s each on 16 vCPUs (AMD EPYC, Intel Xeon).", "r²SCAN+rVV10 search for saddles and their ends in the DFT code, with the learned potential PET-MAD choosing the steps, 2 runs (86 atoms): 7,904 to 12,784 s each on 16 vCPUs (AMD EPYC, Intel Xeon).", "rev-vdW-DF2 single point, with a search for lower electronic states, 3 runs (64 to 86 atoms): 224 to 384 s each on 16 vCPUs (AMD EPYC).", "optB88-vdW single point, with a search for lower electronic states (86 atoms): 192 s on 32 vCPUs (AMD EPYC).", "RPBE single point, with a search for lower electronic states, 3 runs (64 to 86 atoms): 226 to 828 s each on 16 vCPUs (AMD EPYC, Intel Xeon).", "rev-vdW-DF2 single point of a molecule in the DFT code, with a search for lower electronic states (22 atoms): 69 s on 8 vCPUs (AMD EPYC).", "optB88-vdW single point of a molecule in the DFT code, with a search for lower electronic states (22 atoms): 156 s on 8 vCPUs (Intel Xeon).", "RPBE single point of a molecule in the DFT code, with a search for lower electronic states (22 atoms): 42 s on 8 vCPUs (AMD EPYC).", "optB88-vdW single point, with a search for lower electronic states, 2 runs (64 to 86 atoms): 247 to 321 s each on 16 vCPUs (AMD EPYC).", "rev-vdW-DF2 single points on 3 structures in the DFT code, with a search for lower electronic states, 2 runs (86 atoms): 1,080 to 1,756 s each on 16 vCPUs (AMD EPYC).", "optB88-vdW single points on 3 structures in the DFT code, with a search for lower electronic states, 2 runs (86 atoms): 1,290 to 1,525 s each on 16 vCPUs (AMD EPYC).", "RPBE single points on 3 structures in the DFT code, with a search for lower electronic states, 2 runs (86 atoms): 1,584 to 1,896 s each on 16 vCPUs (AMD EPYC, Intel Xeon).", "r²SCAN+rVV10 force constants by finite differences in the DFT code, 9 runs (64 to 86 atoms): 405 to 10,192 s each on 16 vCPUs (AMD EPYC, Intel Xeon).", "r²SCAN+rVV10 force constants by finite differences in the DFT code (22 atoms): 1,392 s on 8 vCPUs (Intel Xeon)."]}